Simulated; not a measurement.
{"formula": "C19H10O3", "space_group": "P-1", "property": "effective masses", "method": {"name": "r²SCAN+rVV10 without spin–orbit coupling or phonons, as the bare bands' conductivity masses, averaged over each edge's carriers at 300 K", "program": "The DFT code and BoltzTraP2 26.3.1", "known_error": "We have no test on crystals of molecules or on bands as narrow as its electrons', whose masses depend strongly on the functional, and whose real carriers often hop as small polarons."}, "notes": ["A carrier's mass is the harmonic mean over directions.", "The distance to the next band is the least at one k-point, among the states within 0.1 eV of the edge.", "A density-of-states mass gives the effective density of states at 300 K, and can lie under the conductivity mass where a band isn't parabolic.", "Values are capped at 50 mₑ. A heavier mass is only rough, and the interpolation's noise can make it far too light.", "Coordinates of k are in the reciprocal axes of the conventional cell."], "caution": "The crystal's structure or ground state is in some doubt; see the notes after the results.", "values": {"electron_mass_mₑ": 8.5, "electron_masses_by_direction_mₑ": {"at 2° from a": 4.4, "at 3° from c": 8.8, "at 3° from the normal to the ac plane": "over 50"}, "electron_density_of_states_mass_mₑ": 7.9, "effective_density_of_conduction_states_at_300_K_per_cm3": 5.5e+20, "conduction_bottom_at": "zone-boundary point k = (0, 0.5, 0)", "distance_to_the_next_conduction_band_eV": 0.28, "hole_mass_mₑ": 2.6, "hole_masses_by_direction_mₑ": {"at 9° from [01−1]": 2.3, "at 10° from [1−1−1]": 2.7, "at 27° from [111]": 3.0}, "hole_density_of_states_mass_mₑ": 2.2, "effective_density_of_valence_states_at_300_K_per_cm3": 8.4e+19, "valence_top_at": "zone-boundary point k = (0, 0.5, −0.5)", "distance_to_the_next_valence_band_eV": 0.28}, "structure": {"cell": {"a": 6.684, "b": 8.496, "c": 11.21, "alpha": 106.51, "beta": 91.68, "gamma": 100.21}, "sites": [["C", "2i", 0.1039, 0.4626, 0.3333], ["C", "2i", 0.1248, 0.5067, 0.2266], ["C", "2i", 0.1753, 0.6855, 0.2639], ["C", "2i", 0.1842, 0.7352, 0.3932], ["C", "2i", 0.1964, 0.7689, 0.0683], ["C", "2i", 0.2088, 0.8084, 0.1994], ["C", "2i", 0.2289, 0.8928, 0.0102], ["C", "2i", 0.2287, 0.9031, 0.4693], ["C", "2i", 0.2415, 0.9536, 0.6055], ["C", "2i", 0.2549, 0.9798, 0.2718], ["C", "2i", 0.2622, 0.0221, 0.4047], ["C", "2i", 0.2793, 0.0616, 0.0824], ["C", "2i", 0.2847, 0.1347, 0.6637], ["C", "2i", 0.293, 0.1043, 0.2104], ["C", "2i", 0.2973, 0.2014, 0.7935], ["C", "2i", 0.3125, 0.245, 0.5911], ["C", "2i", 0.3357, 0.3721, 0.8484], ["C", "2i", 0.3497, 0.4178, 0.645], ["C", "2i", 0.3608, 0.48, 0.7737], ["H", "2i", 0.0544, 0.345, 0.3522], ["H", "2i", 0.1036, 0.421, 0.1334], ["H", "2i", 0.1607, 0.6382, 0.0135], ["H", "2i", 0.2173, 0.8609, 0.9089], ["H", "2i", 0.2749, 0.1132, 0.8473], ["H", "2i", 0.309, 0.1594, 0.0372], ["H", "2i", 0.3334, 0.2342, 0.2655], ["H", "2i", 0.3448, 0.4228, 0.9493], ["H", "2i", 0.3646, 0.5003, 0.5863], ["H", "2i", 0.3868, 0.6144, 0.8162], ["O", "2i", 0.1409, 0.6002, 0.4362], ["O", "2i", 0.2185, 0.8533, 0.667], ["O", "2i", 0.3034, 0.1888, 0.4643]], "relaxed_in": "r²SCAN+rVV10", "starting_structure": "a measured one from the Crystallography Open Database"}, "ground_state": {"method": "r²SCAN+rVV10", "program": "dft", "energy_above_hull_meV_per_atom": 233, "magnetic_order": "none"}, "notes_on_the_results": {"notes": ["Electrons, whose edge lies at the zone-boundary point k = (0, 0.5, 0): 4.40 mₑ at 2° from a, 8.75 at 3° from c and 79 at 3° from the normal to the ac plane, with a harmonic mean of 8.47. Their density-of-states mass, with all bands and valleys, is 7.88 mₑ. At the edge's own wavevector, the next band lies 0.60 eV higher. Among the states within 0.1 eV of the edge, that vertical distance falls to about 0.28 eV.", "The remaining notes are on the crystal's structure and ground state.", "Its volume ends 6% smaller than in the measured structure from which it began. The calculation leaves out thermal and zero-point expansion.", "In our tests on crystals of molecules, so narrow a gap in r²SCAN+rVV10 was typically 25 to 40% narrower than HSE06's, which may itself be too narrow."]}, "run_times": {"this_property": ["r²SCAN+rVV10 single point with band energies, 4 runs (64 atoms, 18 k-points): from 32 s (bands at 299 k-points) to 60 s (bands at 320 k-points) on 16 vCPUs, summing to 3.1 min.", "BoltzTraP2, band interpolation and Boltzmann transport (64 atoms, 4 bands, 312 irreducible k-points): 2 s on 4 vCPUs (AMD EPYC).", "Together these used 49 vCPU-minutes."]}}